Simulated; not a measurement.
{"formula": "TlY(SO4)2", "space_group": "P-3m1", "property": "band gap", "method": {"name": "HSE06, without phonons or spin–orbit coupling, but for the values that name the coupling", "program": "dft", "known_error": "In our tests on 56 compounds of Tl, Pb or Bi, HSE06 without spin–orbit coupling missed the measured gap by 0.5 eV on average, and was usually too wide."}, "notes": ["The change that spin–orbit coupling makes to the gap is from HSE06 made self-consistent with it.", "In our tests on 16 gaps under 4 eV, HSE06 with the coupling was 0.2 eV narrower than measured on average, and it can be 1 eV narrower in an ionic crystal."], "caution": "The crystal's structure or ground state is in some doubt; see the notes after the results.", "structure": {"cell": {"a": 5.437, "c": 8.027}, "sites": [["Tl", "1a", 0, 0, 0], ["Y", "1b", 0, 0, 0.5], ["S", "2d", "1/3", "2/3", 0.2627], ["O", "2d", "1/3", "2/3", 0.0826], ["O", "6i", 0.186, 0.814, 0.3293]], "relaxed_in": "r²SCAN", "starting_structure": "a calculated one, made by putting other elements into a structure from the Materials Project or the Crystallography Open Database and relaxing it with the learned potential PET-OMat"}, "values": {"band_gap_eV": 6.64, "gap_type": "indirect, but nearly direct", "valence_top_at": "M", "conduction_bottom_at": "A", "least_direct_gap_eV": 6.65, "least_direct_gap_at": "A", "band_gap_with_spin_orbit_eV": 6.35, "gap_type_with_spin_orbit": "direct, or nearly so", "least_direct_gap_with_spin_orbit_eV": 6.35}, "ground_state": {"method": "r²SCAN", "program": "dft", "energy_above_hull_meV_per_atom": 23, "band_gap_eV": 5.51, "band_gap_with_spin_orbit_eV": 5.2, "magnetic_order": "none"}, "notes_on_the_results": {"notes": ["The remaining notes are on the crystal's structure and ground state.", "The crystal lies 23 meV per atom above another structure of this formula, one built by analogy with a form of TlBiS₂O₈, in space group C2/c."]}, "run_times": {"this_property": ["HSE06 single point with band energies, 2 runs (12 atoms): 8 s (18 k-points, bands at 1 k-point) and 13 s (36 k-points, bands at 3 k-points) on 16 vCPUs.", "HSE06+SOC single point with band energies (12 atoms, 18 k-points, bands at 1 k-point): 28 s on 16 vCPUs (Intel Xeon 6975P-C).", "Together these used 13 vCPU-minutes."]}}